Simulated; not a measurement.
{"property": "capture of carriers at a defect's level", "host": "bixbyite In₂O₃", "formula": "In2O3", "space_group": "Ia-3", "defect": "S on a site of O", "symbol": "S_O", "level": "(+6/+5)", "series": ["Capture at the levels of S_O in bixbyite In₂O₃", "Capture at the (+6/+5) level of S_O in bixbyite In₂O₃, alone and with a neighbouring defect", "Capture at the (+6/+5) level of defects on a site of O in bixbyite In₂O₃", "Capture at the (+6/+5) level of S on an anion's site, in several hosts"], "method": "Every value is calculated by DFT, and not measured, in our plane-wave PAW DFT code. Each is under its method's name: the screened hybrid HSE06; DD-r²SCAN, which is r²SCAN with a share of 1/ε∞ = 0.232 of unscreened exact exchange; the middle-range hybrid HISS; or plain r²SCAN, whose gap is too narrow. The cell has 160 sites, on r²SCAN's lattice, with one mean-value k-point and smooth cutoffs centred on 510 eV (HSE06 and HISS) and 540 eV (DD-r²SCAN and r²SCAN). Each charge's start came from a search of many sites, shapes and spins in r²SCAN and HSE06, on an earlier build. HSE06 relaxed those starts. To find two states that a downhill path joins, one charge's structure is then given the other charge and relaxed. Each method relaxed both states at those spins, and followed each along the line through the minima, with closed shells kept unpolarised. Lower electronic states were searched for at both minima's structures, and not at the other points. The points take a looser SCF tolerance than the default, which moved a test's energy by under 0.2 meV. Where the carrier leaves its orbital on the defect, the difference of the two curves is extended as a straight line. Levels have Kumagai and Oba's correction (Phys. Rev. B 89, 195205), and count from that method's own band edges. The ions beyond the cell are added, as a second vibration that a point charge displaces, to the relaxation energies, Huang–Rhys factors, light, barriers and cross-sections. Cross-sections follow Alkauskas, Yan and Van de Walle (Phys. Rev. B 90, 075202), on each method's anharmonic curves. All take HSE06's electron–phonon coupling with the bands within 26 meV of the edge, uncorrected for the cell's charge, and a point charge's Sommerfeld factor at HSE06's harmonic mean mass. That analysis is by our own code. There is no spin–orbit coupling, dispersion term, vibrational entropy or narrowing of the gap by vibrations.", "lab_check": {"result": "This kind missed most of the marks that were set before it was compared with measurements. Only its levels passed. The figures are HSE06's, mostly for Si, Ge and GaN, and no gate oxide or silicon nitride was checked.", "levels": "Passed in HSE06 and DD-r²SCAN, and missed in the other two. 55 of 57 were found, and missed by 0.13 eV on average (10% of the gap), and by up to 0.67. DD-r²SCAN's missed by 0.13, HISS's by 0.18 and r²SCAN's by 0.28. Differences within a host missed by 0.14 eV, which is 90% of their mean size, though those over 0.2 eV had the right sign in 93% of pairs. The only three in oxides (Ga₂O₃ and ZnO) were all about 0.4 eV too shallow (34 to 71% of their depth). HSE06's gaps of GaN and AlN are 8% too narrow, and the other hybrids' 5 to 16% too wide. Oxides' gaps may be further off.", "relaxation_energies": "Missed. 20 were too large by 0.17 eV on average (53% of the measured mean), as an offset and not a factor, and the other hybrids' were larger still. In GaN about 0.07 eV of that comes from how the measured ones are defined. Changes within a host were good to 28%, and those over 0.1 eV had the right sign in 96% of pairs. Ten phonon energies were 37% too low, largely as they leave out the ions beyond the cell.", "light": "Missed. All 16 energies were too low, by 0.45 eV on average (17%; DD-r²SCAN's missed by 12% and HISS's by 11%) and by up to 1.3 in ZnO, though changes over 0.2 eV within a host all had the right sign. Ten widths in GaN were within 11% on average, but their order was unreliable.", "cross_sections": "Missed badly. 30 of 44 got a value. The 16 that release under three times their relaxation energy were off by a median factor of 10, and by up to 10⁵. The other 14 were off by a median factor of about 6,000, and by up to 10¹⁰ or more, nearly all too low, as were all 7 at attractive centres.", "barriers": "Missed. The cross-sections' own had a value for only 11, which missed by 0.02 eV on average, or as much as their size. Of the 16 classical barriers on the curves, 8 were under 0.1 eV, and the rest were 0.12 to 2.3 eV. So a high barrier or a small cross-section here doesn't show that the real capture is slow."}, "known_error": "A random sample, of 69 levels of 25 defects, was repeated in HSE06 in a cell about twice as large, at one k-point. In gaps over 2 eV the levels moved by 0.3% of the gap on average, the relaxation energies by 1.5% of their mean and the barriers by 5% of theirs. In narrower gaps those were 1.3%, 7% and 27%, the last mostly in a few cases. Cross-sections typically moved under twofold, but at worst by over 10⁵ (in Ge). By the later, fuller set of those repeats, about one in nine distances between the minima, and one in seven Huang–Rhys factors, moved by 10% or more. Searching 26 crossings in all coordinates changed their barriers by about 20% of their mean, and lowered 5 by over 0.1 eV. In a small cell, VASP's HSE06 repeated 172 sums of the two relaxation energies to 0.3% of their mean in the wider gaps, and to 0.5% in the narrower. In one more it ended in another electronic state, and was 55% higher. A barrier that rests on an extended curve is rough. Searching 61 defects again, with three times the random moves, found a lower state at 7 of their 183 stable charges (4%).", "definitions": "Q is the mass-weighted distance along the straight line from the higher charge's minimum (x = 0) to the lower's (x = 1). A charge's relaxation energy is its energy at the other's structure above its own minimum. Its phonon energy is from the cell's curvature along Q about that minimum, and its Huang–Rhys factor counts the phonons in its relaxation. A barrier on the curves is the least classical energy at which the two states meet, with the carrier at its band's edge. Tunnelling or a crossing off the line can make a real activation energy far lower, and a repulsive centre's field adds to it. Marcus's is (released − λ)²/4λ, for the mean relaxation energy λ, where the two are within twofold. A capture is inverted if it releases more than the final charge's relaxation energy. Light's energies are vertical ones, between the level and that band's edge. They're given where they lie in the gap and both charges keep the carrier on the defect, and don't show that it glows. A width is at half height, for a Gaussian. It takes one vibration along the line for all those in the cell, and so is narrower than they would give wherever soft and stiff ones both take part. A cross-section is for direct capture by many phonons alone, into one final structure, and is the coefficient over √(3kT/m), with the density-of-states mass. It leaves out capture through excited or hydrogen-like states, other vibrations, Auger capture and light, so a real one can be far larger. The carrier is taken to be in its band, though many oxides trap holes by themselves. A host's atom between the sites, with an empty site beside it, has sometimes just swung aside by about 1 Å, with its bonds whole. A small v is a vacancy.", "notes_with_values_in_HSE06_unless_they_name_another_method": ["In this host HSE06 traps a hole with no defect, about 0.12 eV from its band's edge. So a defect binds one only by as much as its level is deeper than that.", "Some of these results are doubtful; see the notes after them."], "band_gap_eV": {"HSE06": 2.6, "DD-r²SCAN": 3.52, "HISS": 3.55, "r²SCAN": 1.67}, "level_above_valence_band_eV": {"HSE06": 1.5, "DD-r²SCAN": 1.91, "HISS": 2.13, "r²SCAN": 0.45}, "distance_between_the_minima_u½Å": {"HSE06": 7.24, "DD-r²SCAN": 7.33, "HISS": 7.29, "r²SCAN": 7.76}, "longest_move_of_an_atom_Å": {"HSE06": 1.01, "DD-r²SCAN": 1.01, "HISS": 1.03, "r²SCAN": 0.98}, "part_of_each_relaxation_energy_from_ions_beyond_the_cell_eV": 0.22, "states": [{"charge": 6, "net_spin_μB": 0, "structure_in_HSE06": "One S lies between the sites, with 3 O at 1.51 to 1.55 Å and 4 In at 2.85 to 2.91 Å. One O lies between the sites, with 1 S at 1.55 Å, 3 In at 2.23 to 2.61 Å and 4 O at 2.39 to 2.64 Å. A 4-fold site of O is empty, 2.47 Å from the S and 1.03 Å from the O. A 4-fold site of O is empty, 2.23 Å from the S and 3.25 Å from the O. The two empty sites are 3.72 Å apart. Those two atoms are 1.55 Å apart.", "relaxation_energy_eV": {"HSE06": 3.22, "DD-r²SCAN": 3.41, "HISS": 3.78, "r²SCAN": 2.32}, "phonon_energy_meV": {"HSE06": 69, "DD-r²SCAN": 72, "HISS": 73, "r²SCAN": 69}, "Huang_Rhys_factor": {"HSE06": 47.0, "DD-r²SCAN": 48.0, "HISS": 52.0, "r²SCAN": 33.0}}, {"charge": 5, "net_spin_μB": 1, "structure_in_HSE06": "One S lies between the sites, with 2 O at 1.51 to 1.52 Å and 4 In at 2.81 to 2.96 Å. A 4-fold site of O is empty, 2.04 Å from the S.", "relaxation_is_a_rough_one_from_an_extended_curve_in": "HSE06, DD-r²SCAN, HISS and r²SCAN", "relaxation_energy_eV": {"HSE06": 2.34, "DD-r²SCAN": 2.58, "HISS": 2.81, "r²SCAN": 2.03}, "phonon_energy_meV": {"HSE06": 29, "DD-r²SCAN": 30, "HISS": 30, "r²SCAN": 28}, "Huang_Rhys_factor": {"HSE06": 75.0, "DD-r²SCAN": 83.0, "HISS": 89.0, "r²SCAN": 67.0}}], "electron_capture": {"reaction": "S_O(+6) + e⁻ → S_O(+5)", "centre": "attractive", "energy_released_eV": {"HSE06": 1.11, "DD-r²SCAN": 1.61, "HISS": 1.42, "r²SCAN": 1.22}, "barrier_rests_on_an_extended_curve_in": "HSE06, DD-r²SCAN, HISS and r²SCAN", "barrier_on_the_curves_eV": {"HSE06": "0.2 to 0.4, by where the extension begins", "r²SCAN": "0.0 to 0.2, by where the extension begins"}, "Marcus's_barrier_eV": {"HSE06": 0.25, "DD-r²SCAN": 0.16, "HISS": 0.27, "r²SCAN": 0.1}, "no_cross_section": "No usable electron–phonon coupling was obtained."}, "hole_capture": {"reaction": "S_O(+5) + h⁺ → S_O(+6)", "centre": "repulsive", "energy_released_eV": {"HSE06": 1.5, "DD-r²SCAN": 1.91, "HISS": 2.13, "r²SCAN": 0.45}, "barrier_rests_on_an_extended_curve_in": "r²SCAN", "Marcus's_barrier_eV": {"HSE06": 0.15, "DD-r²SCAN": 0.1, "HISS": 0.1, "r²SCAN": 0.34}, "no_cross_section": "No usable electron–phonon coupling was obtained."}, "agreement_between_methods": {"the_level_lies": {"in the gap's upper half": "HSE06, DD-r²SCAN and HISS", "in the gap's lower half": "r²SCAN"}, "the_lower_barrier_on_the_curves_is": {"the electron's": "DD-r²SCAN and HISS"}, "the_electron's_capture_is": {"not inverted": "HSE06, DD-r²SCAN, HISS and r²SCAN"}, "the_hole's_capture_is": {"not inverted": "HSE06, DD-r²SCAN, HISS and r²SCAN"}, "range_of_λ_among_the_hybrids_as_percent_of_its_mean": 17}, "atoms_in_HSE06": {"orbital_that_takes_the_carrier": "By Löwdin's projections at x = 0.44 and one k-point, which can make like atoms differ, it has 44% on S1 (mostly p), 22% on O1 (mostly p), 8% on O3 (mostly p) and 8% on O2 (mostly p), and 1% on the half of the atoms that is furthest from the defect.", "bonds_and_near_distances_that_change_most_Å_from_+6_to_+5": ["S1–O1 1.547 → 2.832", "In6–O1 3.540 → 2.314", "In3–O1 2.606 → 2.186", "In5–O2 2.560 → 2.819", "In1–S1 3.016 → 3.204", "In2–O2 2.617 → 2.444"], "columns": "atom | place at x = 0, in Å from the defect's middle | move to x = 1, in Å | moments at x = 0 and 1, in μB | Bader charges likewise", "nearest_atoms": ["S1 | 0.30 -0.31 -0.86 | 0.24 -0.32 -0.12 | 0.00 0.51 | 2.62 1.81", "O1 | -0.73 0.68 -0.28 | -0.45 0.32 0.84 | 0.00 0.04 | -1.37 -1.28", "O2 | -0.53 -1.16 -1.80 | -0.15 0.12 0.02 | 0.00 0.14 | -1.42 -1.35", "O3 | 1.13 0.55 -1.79 | -0.05 0.02 0.05 | 0.00 0.15 | -1.41 -1.35", "In1 | 0.33 2.65 -0.29 | -0.15 -0.17 0.00 | 0.00 0.01 | 1.96 1.96", "In2 | -2.62 -0.58 -0.33 | 0.10 0.14 0.05 | 0.00 0.01 | 1.95 1.97", "In3 | 0.21 -0.20 1.99 | -0.10 0.05 -0.08 | 0.00 0.01 | 1.90 1.93", "In4 | 3.09 0.26 -0.30 | 0.05 0.02 0.03 | 0.00 0.01 | 1.90 1.88", "In5 | 0.01 -3.12 -0.25 | -0.04 -0.15 0.07 | 0.00 0.01 | 1.91 1.88", "In6 | -2.14 2.56 2.37 | 0.11 -0.16 -0.17 | 0.00 0.00 | 1.94 1.98", "O4 | 1.58 1.15 0.93 | 0.05 -0.03 -0.01 | 0.00 0.01 | -1.27 -1.27", "In7 | 2.57 -2.95 2.39 | -0.02 0.02 -0.01 | 0.00 0.00 | 1.94 1.93", "O5 | -1.06 -1.65 0.91 | 0.04 -0.12 -0.03 | 0.00 0.01 | -1.27 -1.27", "O6 | -0.87 1.00 3.17 | 0.07 -0.06 0.19 | 0.00 0.00 | -1.29 -1.30"]}, "curves_in_HSE06": {"columns": "x | Q in u½Å | the cell's energy in eV above its own minimum, of S_O(+6) | of S_O(+5). Brackets mark a point that the curve leaves out, as one charge's electrons are changing their state there or before it, and a dash one that wasn't obtained.", "points": ["-0.24 | -1.75 | 2.662 | (2.630)", "-0.19 | -1.39 | 1.451 | (1.420)", "-0.14 | -0.99 | 0.628 | (0.599)", "-0.10 | -0.71 | 0.288 | (0.260)", "0.00 | 0.00 | 0.000 | (-0.024)", "0.11 | 0.80 | 0.207 | (0.187)", "0.22 | 1.61 | 0.634 | (0.616)", "0.33 | 2.41 | 1.115 | (1.021)", "0.44 | 3.22 | 1.580 | 0.803", "0.56 | 4.02 | 1.997 | 0.549", "0.67 | 4.83 | 2.350 | 0.342", "0.78 | 5.63 | 2.628 | 0.174", "0.89 | 6.44 | 2.834 | 0.051", "1.00 | 7.24 | 3.001 | 0.000", "1.19 | 8.64 | (3.431) | 0.247", "1.29 | 9.32 | (3.874) | 0.651", "1.39 | 10.07 | (4.715) | 1.470", "1.48 | 10.72 | (5.938) | 2.684"]}, "host_crystal": {"primitive_cell_Å": ["5.0785 5.0785 5.0785", "5.0785 -5.0785 -5.0785", "-5.0785 5.0785 -5.0785"], "supercell_matrix": [[-1, 1, 0], [-1, -1, -2], [-1, -2, -1]], "nearest_image_Å": 14.4, "means_over_directions_in_r²SCAN": {"optical_permittivity": 4.31, "static_permittivity": 10.5, "mean_longitudinal_optical_phonon_meV": 70}, "masses_of_one_band_and_valley_in_HSE06": {"electron": {"density_of_states": 0.22, "harmonic_mean": 0.22}, "hole": {"density_of_states": 5.0, "harmonic_mean": 4.4}}}, "notes_on_the_results": {"notes_with_values_in_HSE06_unless_they_name_another_method": ["In S_O(+6), S has left its site.", "The search for starts, in HSE06 or r²SCAN, met a state well under its own lowest S_O(+6), at this charge or another, in which the host had rearranged further or another defect had formed. That state wasn't taken as a start.", "At the other charge's structure S_O(+6) has a lower electronic state than the one whose values are given: by 0.11 eV in HSE06 (net spin 0 μB), 0.15 eV in DD-r²SCAN (net spin 0 μB) and 0.17 eV in r²SCAN (net spin 0 μB).", "In S_O(+5), S has left its site.", "S_O(+5) is never the lowest charge (a negative U), by at least 0.80 eV: +6 and +4 are equal at 0.70 eV from the valence band's edge.", "When the lowest S_O(+6) was given an electron, it relaxed to a state 0.08 eV above the lowest S_O(+5).", "In HSE06, DD-r²SCAN, HISS and r²SCAN the charge correction of S_O(+6) is large or fits poorly, so the level is less sure.", "In HSE06, DD-r²SCAN, HISS and r²SCAN the charge correction of S_O(+5) is large or fits poorly, so the level is less sure.", "In HSE06, DD-r²SCAN, HISS and r²SCAN an atom moves by over 0.6 Å, so one straight vibration describes the change only roughly.", "In r²SCAN the relaxation energy of S_O(+6) is from a calculated point that the curves leave out, where the carrier has partly spread. The extended curve passes above it, at 2.82 eV, since the spreading lowers that point and the extension can overshoot, so the hole's barrier is rough."]}, "run_times": ["HSE06 relaxation and search for lower electronic states in our DFT code, 4 runs (160 atoms): 23 to 30 s each on one H100.", "HSE06 in our DFT code: both charges' relaxations, the points of both curves, and the searches for lower electronic states (160 atoms): 321 s on one H100.", "HSE06 relaxation of the perfect supercell, and band edges in the primitive cell, in our DFT code (160 atoms): 18 s on one H200.", "DD-r²SCAN in our DFT code: both charges' relaxations, the points of both curves, and the searches for lower electronic states (160 atoms): 501 s on one H100.", "DD-r²SCAN relaxation of the perfect supercell, and band edges in the primitive cell, in our DFT code (160 atoms): 17 s on one H100.", "HISS in our DFT code: both charges' relaxations, the points of both curves, and the searches for lower electronic states (160 atoms): 495 s on one H100.", "HISS relaxation of the perfect supercell, and band edges in the primitive cell, in our DFT code (160 atoms): 38 s on one H200.", "r²SCAN in our DFT code: both charges' relaxations, the points of both curves, and the searches for lower electronic states (160 atoms): 1,206 s on 32 vCPUs (AMD EPYC).", "r²SCAN relaxation of the perfect supercell, and band edges in the primitive cell, in our DFT code (160 atoms): 28 s on 32 vCPUs (AMD EPYC)."]}